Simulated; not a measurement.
{"formula": "KNdGeS4", "space_group": "P2_1", "property": "refractive index and optical absorption", "method": {"name": "r²SCAN+rVV10 by independent particles, moved to HSE06's gap, without excitons, local fields, phonons or spin–orbit coupling", "program": "our DFT code"}, "notes": ["The 4f electrons of Nd are held in the core, so every transition from or to them is missing, and the real crystal can absorb light below these onsets.", "The onsets share the error of HSE06's gap. In our tests on six semiconductors with 4f electrons in the core, HSE06's gap was narrower than the measured one, mostly an edge of absorption, by 0.35 eV on average and by up to 0.6.", "Coordinates of k are in the reciprocal axes of the conventional cell.", "The remaining notes are on the crystal's structure and ground state.", "Nd is calculated as trivalent, with its 4f electrons held in the core, so their moment and levels are left out. Its PAW file is pslibrary's, regenerated with an added f projector that was set by agreement with VASP.", "The gap in r²SCAN+rVV10 is usually too narrow, but the 4f levels that are left out, above all Pr's and Tb's, can really lie inside a wide gap, and make the real one narrower still."], "structure": {"cell": {"a": 6.591, "b": 6.696, "c": 8.566, "beta": 107.71}, "sites": [["K", "2a", 0.2331, 0, 0.4353], ["Nd", "2a", 0.2706, 0.0131, 0.9467], ["Ge", "2a", 0.2804, 0.4831, 0.1843], ["S", "2a", 0.0823, 0.4804, 0.3467], ["S", "2a", 0.0818, 0.4322, 0.9273], ["S", "2a", 0.4767, 0.7433, 0.7693], ["S", "2a", 0.4833, 0.7525, 0.2157]], "relaxed_in": "r²SCAN+rVV10", "starting_structure": "a calculated one from the Materials Project"}, "values": {"refractive_index_at_long_wavelengths": 2.21, "electronic_permittivity": 4.88, "refractive_index_at_589_nm": 2.3, "refractive_index_at_589_nm_by_polarisation": {"nearly perpendicular to the ab plane": 2.25, "along b": 2.3, "at 6° from a": 2.36}, "birefringence_at_long_wavelengths": 0.087, "birefringence_at_589_nm": 0.107, "abbe_number": 18, "onset_of_direct_absorption_at_1_per_μm_eV": 3.66, "onset_above_band_gap_eV": 0.34, "onset_of_direct_absorption_at_10_per_μm_eV": 4.18, "direct_absorption_at_589_nm_per_μm": 0, "efficiency_of_an_ideal_solar_cell_0.5_μm_thick_by_direct_absorption_percent": 0.8}, "ground_state": {"method": "r²SCAN+rVV10", "program": "our DFT code", "energy_above_hull_meV_per_atom": 0, "magnetic_order_without_4f_moments": "none"}, "notes_on_the_results": {"notes": ["Every transition is moved up by 0.66 eV, which makes the least direct gap 3.47 eV, as in HSE06. The band gap in HSE06 is 3.33 eV, and without phonons nothing is absorbed between the two.", "The transition across r²SCAN+rVV10's least direct gap, at a point near k = (0.09, 0, −0.18), is weak: its Kane energy 2|p|²/m is 0.08 eV, as a mean over polarisations. The first transition at that point whose mean Kane energy is 1 eV or more lies 0.58 eV higher.", "Some polarisation reaches 1 per μm at 3.65 eV, and at 3.74 eV all of them do, a spread of 0.09 eV. The first polarisation lies along b and the last at 41° from c, 90° apart.", "Up to 10 eV, the mean ε₂, smoothed, has a peak of 9.7 at 7.1 eV."], "on_the_method": {"known_error": "We have no test with 4f electrons held in the core, and in our tests on 54 other crystals with direct gaps over 1.2 eV, it missed the refractive index measured below the gap by 3% on average."}}, "run_times": {"this_property": ["Our DFT code, HSE06 single point with band energies (14 atoms, 24 k-points, bands at 7 k-points): 2.3 min on 16 vCPUs (AMD EPYC).", "Our DFT code, r²SCAN+rVV10 single point with independent-particle optics, 2 runs (14 atoms, 54 k-points): 46 s (1 k-point for the optics, 39 empty bands) and 8.4 min (76 empty bands) on 4 vCPUs (AMD EPYC).", "Together these used 74 vCPU-minutes."]}}